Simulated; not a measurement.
{"formula": "LaAl3", "space_group": "P6_3/mmc", "property": "relaxed structure and ground state", "method": {"name": "HSEsol", "program": "dft", "in_general": "The crystal is relaxed with density functional theory in a plane-wave PAW code, using HSEsol, a hybrid of PBEsol with a quarter of exact exchange at short range, with spin. DFT starts from a learned potential's guess (PET-MAD or PET-OMat) where that lies near the starting structure, and from the starting structure too where the guess goes far. A few collinear magnetic orders are tried wherever a moment survives, and the relaxation keeps the starting symmetry unless such an order lowers it. All this is at 0 K, for perfectly ordered crystals, without zero-point energy, spin–orbit coupling, a Hubbard U or long-range dispersion forces. Here r²SCAN relaxes each crystal first and searches its magnetic orders. HSEsol then relaxes it again on a coarser k-mesh, and its energy is corrected to the usual mesh by the change that r²SCAN shows between the two. In HSE06, where we tested it, that leaves an error of about 2 meV per atom in an insulator, and up to 20 in a metal. Where both functionals give a crystal no moments and a gap of over 0.15 eV, and r²SCAN shows that the coarser mesh displaces its structure, that is corrected in the same way.", "caveats": ["HSEsol keeps HSE06's screening length, which HSE06's authors chose partly by its agreement with 13 solids' measured band gaps."]}, "notes": ["HSEsol began from r²SCAN's result, and ran on a coarser k-mesh. Its energy is corrected to the usual mesh by the change that r²SCAN shows between the two, which in a metal leaves it uncertain by 5 to 20 meV per atom."], "structure": {"cell": {"a": 6.57, "c": 4.662}, "sites": [["La", "2c", "1/3", "2/3", 0.25], ["Al", "6h", 0.8618, 0.7236, 0.25]], "relaxed_in": "HSEsol", "starting_structure": "a calculated one from the Materials Project", "before_relaxation": {"space_group": "P6_3/mmc", "cell": {"a": 6.695, "c": 4.622}, "sites": [["La", "2c", "1/3", "2/3", 0.25], ["Al", "6h", 0.8645, 0.729, 0.25]]}}, "values": {"volume_Å3_per_atom": 21.78, "density_g_per_cm3": 4.19, "formation_energy_eV_per_atom": -0.522, "band_gap_eV": 0.0, "magnetic_order": "none"}, "notes_on_the_results": {"notes": ["Relaxed LaAl₃: space group P6_3/mmc, 8 atoms in the primitive cell, 21.78 Å³ per atom, 4.19 g/cm³", "Neighbours: La has 12 Al (6 at 3.22 and 6 at 3.30 Å) [distorted anticuboctahedron]. Al has 6 Al (2 at 2.72 and 4 at 2.81 Å) and 4 La (2 at 3.22 and 2 at 3.30 Å).", "Formation energy: −0.522 eV per atom, from double hcp La (space group P6_3/mmc) and fcc Al (space group Fm-3m).", "Magnetism: no moments.", "r²SCAN had relaxed the crystal to 22.42 Å³ per atom.", "Band gap (HSEsol): none, so it is a metal."]}, "run_times": {"this_calculation": ["r²SCAN single point, 6 runs (8 atoms): from 4 s (96 k-points) to 15 s (704 k-points) on 4 vCPUs, summing to 45 s.", "r²SCAN relaxation (8 atoms, 288 k-points, 6 steps): 12 s on 4 vCPUs (AMD EPYC).", "r²SCAN relaxation (8 atoms, 704 k-points, 5 steps): 5 s on 16 vCPUs (AMD EPYC).", "HSEsol relaxation (8 atoms, 96 k-points, 5 steps): 2.0 min on 16 vCPUs (Intel Xeon).", "Together these used 38 vCPU-minutes."]}}